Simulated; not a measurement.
{"formula": "Ba12Au5In", "space_group": "Immm", "property": "orbital make-up of the electronic states", "method": {"name": "r²SCAN, with Löwdin's projections of the states", "program": "our DFT code", "known_error": "In our tests on 61 crystals, our DFT code and VASP agreed within 0.05 eV on a centre and 1 point on a share nine times in ten, but another choice of orbitals often changes a share by 10 to 60% of itself, and typically moves a centre by 0.1 eV, or by 0.3 for an early metal's d and 0.7 for a metal's p."}, "notes": ["Our DFT code projects the states on free atoms' orbitals, made orthogonal by Löwdin's method, and our own script averages over energy, so counts and shares are approximate.", "A shell's centre is the mean energy of the middle 80% of its filled states, over all its element's atoms, and its marks are the means around their 10% and 90% points. Its count includes its share of the bonds, so a formally empty shell has one too.", "Energies are from the Fermi level, and states are counted down to −12 eV, or −17 for Ba 5p, In 5s and In 5p. A shell may have gaps between its marks, so its centre is a mean and needn't be a level. Weight in a distant band can pull a mark far out, and the centre too.", "Densities of states are of both spins, and are converged to about 5%, except beside narrow peaks and in dips. Those at the Fermi level are averaged over about 0.1 eV, so beside a steep edge they take in its tail.", "The rest of the states lies in shells that aren't named, such as most elements' outer s, or in no orbital, as between the atoms. Most metals' empty p shells aren't projected on, so their neighbours' counts and shares take in part of that weight.", "The empty d shell of Ba is projected on for the shares, and not for the counts.", "The d shell of Ba is wide enough to take in part of the neighbours' states, so its weight at the Fermi level can be too high.", "These states are calculated without spin–orbit coupling, which would split Au 5d, Ba 5p and In 5p.", "The remaining notes are on the crystal's structure and ground state.", "r²SCAN can give a metal moments that are too large, or that the real one lacks, and can choose the wrong order."], "values": {"filled_shells": {"Ba 5p": {"electrons_per_atom": 6.0, "centre_eV": -14.45, "lower_mark_eV": -14.7, "upper_mark_eV": -14.2}, "Au 5d": {"electrons_per_atom": 9.8, "centre_eV": -4.54, "lower_mark_eV": -5.0, "upper_mark_eV": -4.1}, "In 5s": {"electrons_per_atom": 1.7, "centre_eV": -4.76, "lower_mark_eV": -5.0, "upper_mark_eV": -3.4}, "In 5p": {"electrons_per_atom": 3.5, "centre_eV": -0.69, "lower_mark_eV": -2.0, "upper_mark_eV": -0.2}}, "states_at_the_fermi_level_per_eV_per_atom": 0.72, "mean_states_per_eV_per_atom_in_ranges_from_the_fermi_level": {"−1.5 to 0 eV": 0.72, "−0.3 to 0 eV": 0.99, "0 to 0.3 eV": 0.74, "0 to 1.5 eV": 1.16}, "shares_at_the_fermi_level_percent": {"Ba 5d": 73, "In 5p": 6, "Au 5d": 1, "the rest": 20}, "states_at_the_fermi_level_per_eV_per_atom_of_its_element": {"Ba 5d": 0.78, "Au 5d": 0.037, "In 5s": 0.012, "In 5p": 0.78}}, "structure": {"cell": {"a": 10.852, "b": 11.605, "c": 11.973}, "sites": [["Ba", "8l", 0, 0.1775, 0.231], ["Ba", "8m", 0.3127, 0, 0.3388], ["Ba", "8n", 0.2839, 0.1729, 0], ["Au", "2a", 0, 0, 0], ["Au", "4g", 0, 0.334, 0], ["Au", "4j", 0.5, 0, 0.1232], ["In", "2c", 0.5, 0.5, 0]], "relaxed_in": "r²SCAN", "starting_structure": "a calculated one from the Alexandria database"}, "ground_state": {"method": "r²SCAN", "program": "our DFT code", "energy_above_hull_meV_per_atom": 24, "magnetic_order": "ferrimagnetic"}, "notes_on_the_results": {"notes": ["Within 1.5 eV of the Fermi level the density of states, per eV and atom and averaged over about 0.1 eV, is highest (1.85) at the upper end of that range. Within 1.5 eV of the Fermi level it is lowest (0.38) at the lower end of that range."]}, "run_times": {"this_property": ["Our DFT code, r²SCAN single point with density of states, 4 runs (18 atoms, 5×5×5 k-mesh, 9×9×9 k-mesh for the density of states, spin-polarised): 8.3 to 27 min each on 16 vCPUs, summing to 68 min.", "Of these, the runs added for the analysis of the shells (methods run: r²SCAN) used 7.5 vCPU-hours.", "Of these, the runs added for the analysis of the Fermi level (methods run: r²SCAN) used 11 vCPU-hours.", "A calculation may also rest on runs that weren't added for it."]}}